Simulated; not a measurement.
{"what": "Modifying a surface, as before an etch: added H, on bare RuAl(110)", "coverage": "1 H atom in the cell, which is 1.0 per nm², or 1/8 for each (1×1) cell of the unreconstructed face", "series": "The coverage changes, through 1, 4, 8, 12, 16 and 24 in the cell.", "method": "Plane-wave PAW DFT in our DFT code, with a smooth cutoff centred on 570 eV, a Γ-centred 3×3 mesh, a dipole correction, and Gaussian smearing of 0.2 eV, extrapolated to zero. Slabs and gases were relaxed in r²SCAN+rVV10. RPBE and rev-vdW-DF2 are single points on the r²SCAN+rVV10 structures and lattice, and of those only rev-vdW-DF2 has dispersion. The cell keeps the untreated lattice, so a modified layer can be strained. Energies have no zero-point, thermal or spin–orbit terms, and none is a barrier. Each slab's energy had a search for lower electronic states, spin-polarised ones included. Each gas is the lowest of a few shapes, in each functional's own lowest spin, which needn't be the measured ground state.", "starting_surface": "Al₃₂Ru₃₂, over 100.2 Å². The slab was cut from the bulk crystal, with 4 atomic layers. The lowest 2 are held at the bulk's places. In r²SCAN+rVV10 this slab is slightly lower with weak magnetic moments, which may be an artefact of the functional.", "search": "Basin hopping with short anneals, on the learned potentials PET-MAD-XS and PET-MAD-S (1.6), which have no spin, tried 5,257 structures, with the added atoms on the surface, in its bonds and beneath it. The lowest structures with other added elements were also tried here, first on a learned potential. The surface's own atoms could move, but none was added or lost. A structure didn't count if a molecule had come off (but for a hydride that hydrogen bonds hold), if two like added atoms had bonded, if one lay among the held atoms, or if it stood over 6 Å above the starting top. DFT calculated 3 of them and relaxed 1, with PET-MAD-S choosing the optimiser's steps. The lowest in this cell needn't be the real surface's form, nor one that it can reach.", "known_errors": "This kind's check against measurements passed for structures, and missed for energies and levels. In r²SCAN+rVV10, 25 bond lengths of adatoms on metals, Si and Ge were off by a mean 1.3% (0.03 Å), and the commonest site was right in all 30 layers, though for I on Ni(100) the lowest structure was a rebuilt one, and not the measured overlayer. It overbound H, O, Cl and I on metals by a mean 12% of the bond to the free atom (0.41 eV in 14 cases, against a mark of 8%), and by 28% in the four with a halogen. On those 14, rev-vdW-DF2 erred by 12% and RPBE by 5%. They take the lowest calculated coverage, which can be below the measured one. In r²SCAN+rVV10, eight changes of a work function, ionisation energy or electron affinity were off by a mean 38% (0.51 eV, against a mark of 25%), and 11 of 12 measured signs were right. The largest error was 87% (2.6 eV), for O on diamond, where the search found a rebuilt layer that the real surface needn't have. Against nine measured enthalpies of reactions among main-group gases, the bare electronic energies were off by a mean 2% (0.16 eV) in r²SCAN+rVV10, 8% in RPBE, 5% in rev-vdW-DF2 and 2% in HSE06. Against four of tungsten's fluorides, which also lack spin–orbit coupling, r²SCAN+rVV10 overbound by a mean 7% (0.9 eV). Removal energies haven't been checked against measurements, and aren't etch rates. They can jump by several eV between coverages, with how well the hole heals. Of about 1,600 whose remaining atoms another calculation also reached, a fifth were over 10% lower with the rest in its lowest known form. RPBE's removal energies can be far below the others'. In one test each on Si, TiN and HfO₂, relaxing the slabs in RPBE at its own volume raised them by 1, 5 and 19% (up to 0.65 eV), which closed under a fifth of that difference. A second search, twice as hard and from another seed, ended over 0.05 eV a cell above or below the first in 3 of 78 plain overlayers, and in 33 of 76 rebuilt layers. Those 33 differed by a median 3% of the mean reaction energy (0.04 eV), and four by over 10%. On the same structures and one k-point, VASP differed from our DFT code by a mean 0.7% in both 173 reaction energies (0.01 eV) and 100 removal energies (0.03 eV).", "doubts": ["Some of these results are doubtful; see the notes after them."], "lowest_structure_in_r²SCAN+rVV10": "The added atoms lie on the surface, and break none of its back bonds.", "reaction_energies_eV (negative is downhill)": [{"reaction": "1/2 H₂(g) → H(surface)", "mean_from_the_starting_surface": {"r²SCAN+rVV10": -0.77, "RPBE": -0.51, "rev-vdW-DF2": -0.64}, "methods_on_its_sign": "they agree"}, {"reaction": "H(g) → H(surface)", "mean_from_the_starting_surface": {"r²SCAN+rVV10": -3.11, "RPBE": -2.8, "rev-vdW-DF2": -3.07}, "methods_on_its_sign": "they agree"}], "taking_off_an_atom": {"about": "The energy to take one atom of the surface into the gas, alone or with ligands from within 5 Å. PET-MAD-S ranked up to 12 unlike atoms that have enough within that reach, mostly with only their own and the nearest others, and DFT relaxed what the easiest of those left behind. That had no further search, so each value is an upper bound on its reaction's energy in this cell. A lone atom was taken from a modified site. Bonds and moves are net changes, since a like atom can drop into the hole. Only these products were tried.", "from_this_surface": [{"leaves_as": "Ru(g)", "its_unpaired_electrons_in_r²SCAN+rVV10": 4, "energy_eV": {"r²SCAN+rVV10": 7.26, "RPBE": 6.57, "rev-vdW-DF2": 7.62}, "methods_on_the_sign": "they agree", "bonds_cut": {"Al–Ru": 6, "Ru–H": 1}, "atoms_tried": 1, "largest_move_of_the_rest_Å": 0.19, "doubts": ["Some of these results are doubtful; see the notes after them."], "notes_on_the_results": {"doubts": ["It's magnetic in r²SCAN+rVV10 (4.5 μB over all atoms) but hardly or not at all in RPBE, so that may be r²SCAN's known excess of magnetism."]}}], "from_the_starting_surface": [{"leaves_as": "Ru(g)", "its_unpaired_electrons_in_r²SCAN+rVV10": 4, "energy_eV": {"r²SCAN+rVV10": 7.37, "RPBE": 6.73, "rev-vdW-DF2": 7.73}, "methods_on_the_sign": "they agree", "bonds_cut": {"Al–Ru": 6}, "atoms_tried": 1, "largest_move_of_the_rest_Å": 0.07, "doubts": ["Some of these results are doubtful; see the notes after them."], "notes_on_the_results": {"doubts": ["It's magnetic in r²SCAN+rVV10 (4.3 μB over all atoms) but hardly or not at all in RPBE, so that may be r²SCAN's known excess of magnetism."]}}]}, "the_modified_layer": {"about": "All in r²SCAN+rVV10, as means over each group. For the surface's own atoms, two numbers are the values before and after the modification. Bonds are judged by distance. A back bond joins two of the starting surface's atoms, other than H and terminal groups, and counts as broken once it's 25% longer or another atom has gone into it. ICOHP (more negative for a stronger covalent bond, and not a bond energy) and the bond order ICOBI come from our DFT code's own, still provisional projection, and compare only between bonds of the same elements. Bader's charges are left out where their basins are in doubt. Löwdin's depend on the projection, and show only trends.", "added_atoms": [{"atoms": "1 H, bonded to 2 Ru", "height_over_those_Å": 0.91, "Bader_charge_e": -0.39, "Löwdin_charge_e": -0.08, "H–Ru": {"length_Å": 1.793, "ICOHP_eV": -1.9, "ICOBI": 0.27}}], "lowest_and_highest_added_atom_over_the_starting_top_Å": [0.96, 0.96], "mean_distance_to_the_nearest_like_added_atom_Å": {"H": 10.31}, "the_surface's_atoms": [{"atoms": "2 Ru, bonded to 1 H of the added atoms", "rise_Å": 0.05, "Bader_charge_e": [-1.83, -1.64], "change_of_Löwdin_charge_e": 0.01, "size_of_the_Hirshfeld_moment_μB": [0.3, 0.1], "back_bonds_an_atom": {"before": 6.0, "kept": 6.0}, "kept_back_bonds": {"to": "Al", "length_Å": [2.577, 2.596], "ICOHP_eV": [-1.94, -1.84], "ICOBI": [0.367, 0.341]}}], "broken_back_bonds_in_the_cell": 0, "the_cell's_net_and_summed_absolute_moments_μB": {"before": [0.01, 6.2], "after": [0.95, 5.1], "note": "3.0 of that last sum lies on the held atoms at the slab's back, and not in the modified layer."}}, "levels_eV": {"work_function_before_and_after": {"r²SCAN+rVV10": [4.83, 4.82], "RPBE": [4.58, 4.58], "rev-vdW-DF2": [4.93, 4.93]}, "its_change": {"r²SCAN+rVV10": -0.01, "RPBE": 0.0, "rev-vdW-DF2": 0.01}}, "other_structures": {"others_that_r²SCAN+rVV10_relaxed_to_within_0.01_to_0.2_eV_a_cell": 0}, "structure": {"about": "Relaxed in r²SCAN+rVV10, in Cartesian Å, and without its 32 deepest atoms.", "cell": [[11.907, 0.0, 0.0], [-5.954, 8.42, 0.0], [0.0, 0.0, 26.0]], "added": ["H 1.49 4.55 9.26"], "others": ["Ru 3.00 4.21 8.35", "Ru -0.02 4.21 8.35", "Ru 5.96 0.01 8.29", "Ru 8.93 0.01 8.29", "Ru 0.00 0.00 8.29", "Ru 2.97 0.00 8.29", "Ru -2.95 4.21 8.29", "Ru 5.93 4.21 8.29", "Al 7.44 6.30 8.28", "Al 7.44 2.12 8.28", "Al -1.49 6.33 8.27", "Al 4.47 6.33 8.27", "Al 10.42 2.10 8.27", "Al 4.47 2.10 8.27", "Al 1.49 2.10 8.26", "Al 1.49 6.34 8.26", "Al 1.49 4.21 6.22", "Al 7.44 4.21 6.20", "Al 4.47 8.42 6.19", "Al -1.49 8.42 6.19", "Al -4.47 8.42 6.19", "Al 7.44 0.00 6.19", "Al -1.49 4.21 6.19", "Al 4.46 4.21 6.19", "Ru 2.98 6.32 6.19", "Ru 0.00 6.32 6.19", "Ru 0.00 2.10 6.19", "Ru 2.98 2.10 6.19", "Ru 5.95 6.32 6.19", "Ru -2.98 6.32 6.19", "Ru 5.95 2.10 6.18", "Ru 8.93 2.10 6.18"]}, "notes_on_the_results": {"doubts": ["It's magnetic in r²SCAN+rVV10 (5.1 μB over all atoms) but hardly or not at all in RPBE, so that may be r²SCAN's known excess of magnetism.", "Of the starting surface: It's magnetic in r²SCAN+rVV10 (6.2 μB over all atoms) but hardly or not at all in RPBE, so that may be r²SCAN's known excess of magnetism."]}, "run_times": ["r²SCAN+rVV10 relaxation of the starting surface in our DFT code, with other functionals' single points (64 atoms): 1,956 s on 16 vCPUs (AMD EPYC).", "r²SCAN+rVV10 relaxations of a gas in our DFT code, with other functionals' single points, 3 runs (1 to 2 atoms): 29 to 407 s each on 8 vCPUs (AMD EPYC).", "relaxations with the treatment undone, on the learned potential PET-MAD-S (1.6): 14 s on 32 vCPUs (Intel Xeon).", "r²SCAN+rVV10 relaxations of the surfaces that products leave behind, in our DFT code, with other functionals' single points, 2 runs (63 to 64 atoms): 566 to 718 s each on 32 vCPUs (AMD EPYC).", "basin hopping on the learned potentials PET-MAD-XS and PET-MAD-S (1.6), 2 runs (65 atoms): 335 to 504 s each on 16 vCPUs (AMD EPYC).", "r²SCAN+rVV10 relaxations of a coverage's candidates in our DFT code, with other functionals' single points (65 atoms): 4,982 s on 32 vCPUs (Intel Xeon).", "relaxations with a learned potential, and not DFT (65 atoms): 1 s on one shared H100."]}